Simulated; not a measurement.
{"formula": "La4CoPt", "space_group": "C2/c", "property": "Bader charges", "method": {"name": "r²SCAN, with Bader's analysis of the density", "program": "our DFT code", "known_error": "In our tests on over 100 crystals, our DFT code's and VASP's mean charges of an element differed by 0.01 e in the median, and by about 0.3 e at most, in perchlorates, where our DFT code's match a calculation with all the electrons."}, "notes": ["Sites are numbered by element in the order of the structure's list, and are given only where an element's atoms differ by 0.05 e or more.", "A Bader charge is not an oxidation state: in a salt it's usually smaller, and in an alloy it also counts how the atoms share the space.", "Our own script averages the atoms' charges, and gives any maximum of the density on a bond between two like atoms of a non-metal or metalloid to those atoms.", "Electrons between the atoms, as in an electride, count as an atom's unless the density has a maximum there.", "The values leave out spin–orbit coupling.", "The remaining notes are on the crystal's structure and ground state.", "r²SCAN puts the magnetic metals Cr, Fe and Co too low in energy beside many of their compounds, so one that has been made can seem unstable, most of all where that element is among its competing phases."], "values": {"mean_charges_e": {"La": 1.02, "Co": -1.85, "Pt": -2.25}, "charges_of_unlike_sites_e": {"La1": 0.9, "La2": 1.15}, "mean_basin_volumes_Å3": {"La": 28.0, "Co": 28.8, "Pt": 38.1}}, "structure": {"cell": {"a": 14.82, "b": 7.071, "c": 7.248, "beta": 109.53}, "sites": [["La", "8f", 0.1246, 0.0482, 0.0349], ["La", "8f", 0.1302, 0.4577, 0.644], ["Co", "4c", 0.25, 0.25, 0], ["Pt", "4e", 0, 0.264, 0.25]], "relaxed_in": "r²SCAN", "starting_structure": "a calculated one from the Alexandria database"}, "ground_state": {"method": "r²SCAN", "program": "our DFT code", "energy_above_hull_meV_per_atom": 54, "magnetic_order": "none"}, "run_times": {"this_property": ["Our DFT code, r²SCAN single point with Bader charges (12 atoms, 245 k-points): 25 s on 16 vCPUs (AMD EPYC)."]}}